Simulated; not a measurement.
{"formula": "Co2Ni3Ir", "space_group": "Cmmm", "property": "electric field gradients and quadrupole couplings", "method": {"name": "r²SCAN", "program": "our DFT code", "known_error": "These runs use our DFT code's usual PAW data, as the ground state did."}, "notes": ["The gradients are for atoms at rest. Vzz is the tensor's principal value of largest size. A coupling is the size of eQVzz/h, for the isotope's tabulated quadrupole moment Q (Stone, IAEA, INDC(NDS)-0833, 2021). A site's number counts its element's sites in the structure's order.", "Spin–orbit coupling is left out, which can move the gradients at and beside Ir. In our tests it moved some heavy elements' by next to nothing, and Bi's in Bi₂Se₃ by over half.", "The gradients are those of the magnetic state, whose order, uneven filling of the orbitals or slight distortion can give a site a gradient or an asymmetry that the structure's symmetry forbids. Where it makes a site's atoms differ, the largest is given. An NQR line leaves out the hyperfine field of that order, which would split it.", "The remaining notes are on the crystal's structure and ground state.", "r²SCAN puts the magnetic metals Cr, Fe and Co too low in energy beside many of their compounds, so one that has been made can seem unstable, most of all where that element is among its competing phases.", "The magnetic orders were compared without spin–orbit coupling, which is strong on Ir, and can change which is lowest.", "r²SCAN can give a metal moments that are too large, or that the real one lacks, and can choose the wrong order."], "caution": "Some of these results are doubtful; see the notes after them.", "structure": {"cell": {"a": 3.577, "b": 10.409, "c": 3.678}, "sites": [["Co", "4i", 0, 0.3299, 0], ["Ni", "2c", 0.5, 0, 0.5], ["Ni", "4j", 0, 0.1695, 0.5], ["Ir", "2a", 0, 0, 0]], "relaxed_in": "r²SCAN", "starting_structure": "a calculated one from the Alexandria database"}, "values": {"sites": {"Co": {"Vzz_1e21_V_per_m2": -2.89, "asymmetry": 0.49, "isotope": "59Co", "quadrupole_coupling_size_MHz": 29.4, "highest_NQR_line_MHz": 6.14}, "Ni1": {"Vzz_1e21_V_per_m2": -2.26, "asymmetry": 0.75, "isotope": "61Ni", "quadrupole_coupling_size_MHz": 8.86, "highest_NQR_line_MHz": 4.83}, "Ni2": {"Vzz_1e21_V_per_m2": -2.55, "asymmetry": 0.34, "isotope": "61Ni", "quadrupole_coupling_size_MHz": 9.98, "highest_NQR_line_MHz": 5.08}, "Ir": {"Vzz_1e21_V_per_m2": -2.2, "asymmetry": 0.04, "Vzz_axis": "along c", "isotope": "191Ir", "quadrupole_coupling_size_MHz": 43.4, "highest_NQR_line_MHz": 21.7}}}, "ground_state": {"method": "r²SCAN", "program": "our DFT code", "energy_above_hull_meV_per_atom": 15, "magnetic_order": "ferromagnetic"}, "notes_on_the_results": {"notes": ["By Löwdin's projections in our DFT code, Ir's d orbitals hold 8.13 electrons, and dxy + dx²−y² − (dxz + dyz)/2 − dz² is −0.02, with z along the axis of Vzz. These counts move charge from anions to cations, so they compare only between sites with like neighbours, and to about 0.03 electron. A positive imbalance makes Vzz more positive, but uneven p orbitals, which aren't counted, often outweigh it.", "The gradient at Ir is less sure than the known error says.", "The gradient at Ni1 and Ni2 is less sure than the known error says. In our repeats of gradients over 0.3 × 10²¹ V/m² that passed our other checks, our DFT code's and VASP's sizes differed by over a quarter at 17 of 48 sites of Ni, against 4% of the sites of most other elements.", "At Co, Ni1 and Ni2, a coarser mesh of k-points may change the gradient by up to a quarter, or by 0.04 × 10²¹ V/m² where it is small."]}, "run_times": {"this_property": ["Our DFT code, r²SCAN single point with electric field gradients (6 atoms, 5,760 k-points, spin-polarised): 2.2 min on 16 vCPUs (Intel Xeon).", "Our DFT code, r²SCAN single point with electric field gradients on a coarser k-mesh as a check (6 atoms, 2,592 k-points, spin-polarised): 1.9 min on 4 vCPUs (Intel Xeon).", "Our DFT code, r²SCAN single point (6 atoms, 1,344 k-points, spin-polarised): 3.1 min on 4 vCPUs (Intel Xeon).", "Together these used 55 vCPU-minutes."]}}